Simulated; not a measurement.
{"formula": "SnGeO3", "space_group": "C2/c", "property": "relaxed structure and formation energy", "method": {"name": "r²SCAN", "program": "dft", "known_error": "On oxides and halides in our tests, it missed measured formation enthalpies by 0.07 eV per atom and volumes by 1% on average. Its competing phases and elements may have used any of our builds. Put on one zero, their energies agreed within 0.13 meV per atom in nine of ten, but about one magnetic run in fifty ended in another state."}, "notes": ["The values with spin–orbit coupling rest on a further run, with no atom moved. All the others leave it out.", "The hull is built from a list of measured and predicted phases of these elements, in the same method. Most of those were relaxed by a learned potential and then loosely by DFT, which in a few left the potential's cell as it was.", "A label such as Sn1 counts that element's sites, in the structure's order.", "The formation energy is relative to grey Sn, diamond Ge and O₂ molecules.", "The gap in r²SCAN is typically 20 to 30% too narrow, by our tests."], "structure": {"cell": {"a": 10.911, "b": 9.821, "c": 5.621, "beta": 103.81}, "sites": [["Sn", "4e", 0, 0.1386, 0.25], ["Sn", "4e", 0, 0.6454, 0.25], ["Ge", "8f", 0.2472, 0.3934, 0.259], ["O", "8f", 0.114, 0.2, 0.6435], ["O", "8f", 0.1155, 0.2924, 0.1412], ["O", "8f", 0.2436, 0.4825, 0.5308]], "relaxed_in": "r²SCAN", "before_relaxation": {"source": "a calculated one from the Open Quantum Materials Database", "space_group": "C2/c", "cell": {"a": 10.736, "b": 9.746, "c": 5.541, "beta": 102.35}, "sites": [["Sn", "4e", 0, 0.1258, 0.25], ["Sn", "4e", 0, 0.6425, 0.25], ["Ge", "8f", 0.2428, 0.3918, 0.2662], ["O", "8f", 0.1117, 0.1931, 0.6406], ["O", "8f", 0.1159, 0.285, 0.1345], ["O", "8f", 0.231, 0.4682, 0.5554]]}}, "values": {"formation_energy_eV_per_atom": -1.563, "energy_above_hull_meV_per_atom": 104, "cohesive_energy_eV_per_atom": 4.7, "band_gap_eV": 1.76, "gap_is_direct": false, "least_direct_gap_eV": 2.17, "density_g_per_cm3": 5.44, "volume_Å3_per_atom": 14.62, "magnetic_order": "none", "formation_energy_with_spin_orbit_eV_per_atom": -1.557, "band_gap_with_spin_orbit_eV": 1.75, "least_direct_gap_with_spin_orbit_eV": 2.16, "dimensions_of_bonding": 3, "is_polar": false, "nearest_neighbours_Å": {"Ge–O": 1.74, "Sn–O": 2.14}, "neighbours": {"Sn1": "4 O (2 at 2.15 and 2 at 2.34 Å) [SnO₄, all to one side, with angles of 76, 83, 91 and 150°]", "Sn2": "4 O (2 at 2.14 and 2 at 2.34 Å) [SnO₄, all to one side, with angles of 77, 82, 89 and 150°]", "Ge": "4 O (2 at 1.74, 1 at 1.76 and 1 at 1.77 Å) [GeO₄ tetrahedron, angles 101 to 117°]", "O1": "1 Ge at 1.74 Å and 2 Sn at 2.14 and 2.34 Å", "O2": "1 Ge at 1.74 Å and 2 Sn at 2.15 and 2.34 Å", "O3": "2 Ge at 1.76 and 1.77 Å (166° apart)"}, "shortest_distances_of_other_pairs_Å": {"Sn–Ge": 3.42, "Ge–Ge": 3.5, "Sn–Sn": 3.52}, "lowest_mixture_of_other_formulas": [{"formula": "SnO2", "space_group": "P4_2/mnm", "share_of_atoms": 0.6, "formation_energy_eV_per_atom": -1.869, "structure_is_from": "the Materials Project"}, {"formula": "GeO2", "space_group": "P4_2/mnm", "share_of_atoms": 0.3, "formation_energy_eV_per_atom": -1.818, "structure_is_from": "the Materials Project"}, {"formula": "Ge", "share_of_atoms": 0.1}], "energy_above_that_mixture_meV_per_atom": 104}, "notes_on_the_results": {"notes": ["DFT reaches this structure both by itself and after a learned potential has taken the relaxation's first steps. No distortion of lower symmetry was looked for, except any that an order of spins or orbitals brings, so the crystal may be unstable against one.", "Through its 4 O, each Sn shares edges with 2 Sn, and corners with 4 Ge. Through its 4 O, Ge shares corners with 4 Sn and 2 Ge (Ge–O–Ge 166°).", "Another structure of this formula, one from OQMD in space group R-3, lies 102 meV per atom below the crystal. That structure has a formation energy of −1.666 eV per atom and 15.4 Å³ per atom, and is listed with 10 atoms in its primitive cell. On its own mesh of k-points, that structure's gap is 2.8 eV in r²SCAN.", "No moments survive from a start with parallel spins.", "The band gap is indirect, from Γ to the zone-boundary point k = (1, 0, 0). The least direct gap lies at the zone-boundary point k = (1, 0, 0). Here k is in the reciprocal axes of the conventional cell."]}, "run_times": {"relaxation_and_ground_state": ["The learned potential PET-MAD, first guess at the structure, which DFT may not use (20 atoms): 17 s on 4 vCPUs (AMD EPYC).", "r²SCAN single point, 3 runs (20 atoms): from 5 s (24 k-points) to 19 s (36 k-points, spin-polarised) on 4 vCPUs (AMD EPYC), summing to 41 s.", "r²SCAN single point (20 atoms, 144 k-points): 9 s on 16 vCPUs (AMD EPYC).", "r²SCAN relaxation, 2 runs (20 atoms): 9 s (30 k-points, 7 steps) and 10 s (24 k-points, 6 steps) on 16 vCPUs (AMD EPYC).", "r²SCAN single point with band energies (20 atoms, 30 k-points, bands at 75 k-points): 8 s on 16 vCPUs (AMD EPYC).", "r²SCAN single point with band energies (20 atoms, 30 k-points, bands at 10 k-points): 12 s on 4 vCPUs (AMD EPYC).", "r²SCAN+SOC single point with band energies (20 atoms, 24 k-points, bands at 12 k-points): 9 s on 16 vCPUs (AMD EPYC).", "Together these used 17 vCPU-minutes."]}}